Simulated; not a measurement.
{"film": "amorphous Ga–Zn oxide (Ga:Zn = 1:1)", "defect": "one N in place of an O", "series": "N atoms in place of O in amorphous Ga–Zn oxide (Ga:Zn = 1:1), from site to site", "method": "Plane-wave PAW DFT in our DFT code, at the one k-point (¼, ¼, ¼) and at the film's own fixed lattice. r²SCAN found the structures, with the middle of a smooth cutoff at 330 eV in the searches and then at 540 eV. HSE06, DD-PBE0 and HISS are single points at those structures, at 510 eV. DD-PBE0 has 1/ε∞ = 0.306 of exact exchange, by the film's calculated ε∞, and HISS is a double range-separated hybrid. An even number of electrons was relaxed without spin, and then tested for a lower magnetic state in r²SCAN, but not in the hybrids. \"HSE06, relaxed\" is no single point, but has each structure converged again in HSE06. At each charge DFT relaxed starting structures about the site. Where a first round of those gave a form of the wanted sort, with an even number of electrons, a learned potential proposed more. The lowest form of that sort was taken, which needn't be the lowest in the cell. Where hops were searched, it then settled, step by step, into any lower minimum that it reaches with its charge kept, either over less than 0.2 eV or, if that minimum is no hop away, by a way no higher than its lowest hop. The film wasn't annealed about it. At −1 it's the ion N³⁻ at the chosen O's site, or within 2.5 Å of it. At 0 that N has one hole, and at +1 it's bonded to a neighbouring O, wherever the two then lie. A lone N with two holes, or one that is bonded to several O, wasn't searched. A single hole counts as trapped if two atoms have at least 0.45 of its spin in r²SCAN, by Hirshfeld's moments. r²SCAN tends to spread a hole, and to distort the film too little about it. It may find none where a hybrid would, and the hybrids' single points may bind one too weakly. That, or a missed form, would make the correlation energy U too low. A formation energy has the Fermi level at the same method's conduction edge, counts N from ½N₂ and O from ½O₂ at rest, and has Kumagai and Oba's correction for a charge's images. A level (q/q′) is the Fermi level at which those charges' lowest forms tie. Unless they say otherwise, levels are counted from the same method's conduction edge in the perfect cell, with its atoms at rest, so a positive one is in the band. The valence edge is that cell's highest filled level, and a level under it means that the holes would rather be in the band. Two charges' forms may lie at different places, and what is calculated from both then includes the energy of that move. The edges are from a 2×2×2 mesh through Γ. Electrons that spread over more than a quarter of the atoms are the band's, and give no value. Atoms' charges and spins, lengths and harmonic wavenumbers are r²SCAN's, the last with all but the defect's own atoms held. A free energy adds the ideal gases, those atoms' modes and an O₂'s spin states, less the chosen O's three modes for each O of the film that those atoms include or replace, and no other change in the film's vibrations or edges. To see whether the glass itself had relaxed, each of r²SCAN's forms was undone and relaxed, which can miss a gain. A form one hop away wasn't, and may include one. It's the end of a hop that was recorded, and others may end lower. In, Ga and Zn count as bonded to O, F or N within 2.65, 2.35 and 2.5 Å, and to Cl within 0.35 more. Two anions are bonded within 2.1 Å, or 2.3 with Cl. A metal's count of O leaves out an added O₂. Its bond to O is broken or made if it passes that length by 0.15 Å on both sides. Coordinates are in Å from the middle of the defect's anions, or from the O that has most of a lone hole, as are a form's distances to the chosen site and to other forms. The film's change leaves out any atom that is added or taken out, with its bonds.", "film's_making": "The film is modelled by 8 cubic, periodic and stoichiometric cells of 162 atoms, with no surface and no hydrogen of their own. A learned potential cooled each from a melt, at 10 K/ps from 1,900 to 700 K, at no pressure. r²SCAN relaxed the cells to zero pressure, though a cube keeps a shear stress of about 1 GPa, and aged them: it put a vacancy (neutral, and +2) or a proton at each O, or a hydride beside each metal atom, relaxed, undid that and relaxed again, and kept any form that was over 0.04 eV lower with no O–O or metal–metal bond. A wider search can still find lower ones. A sputtered or ALD film isn't made so, and its structure may differ.", "known_errors": "At 30 sites of ten such defects in three compositions, r²SCAN's search was repeated with up to twice the starts and other random shakes. Of their 55 forms, 51 kept their energy within 0.05 eV. The other four differed by 0.3 to 0.5 eV (20 to 35% of r²SCAN's mean gap), two each way, so a search can miss a lower form. In cells four times as large, relaxed again in r²SCAN at the lower cutoff and with no new search, 55 formation energies moved by 0.13 eV, and 39 levels by 0.12 (root mean squares; both about 9% of that gap). Those of charged added O, of two holes and of two trapped electrons moved by up to 0.5. At the same structures, 16 r²SCAN levels differed in VASP by 0.04 eV, and 47 formation energies by 0.08 (root mean squares; 3 and 6% of that gap). From each method's conduction edge, 27 two-electron levels of added O, and of N, F or Cl in an O's place, lay on average 0.60 eV higher in r²SCAN than in the RPA with G₀W₀'s edge, and 0.42 higher in HSE06 (20 and 14% of G₀W₀'s gap). DD-PBE0's and HISS's differed from the RPA's by 2 and 4% of it (root mean squares).", "lab_check": "No energy or level of this defect in an amorphous film was compared with a measurement, so those and their trends with composition are unchecked. In crystals, the enthalpies of making Zn₃N₂, GaN and InN from their metals' oxides and N₂, with O₂ given off, were compared with measured ones, at 298 K and with r²SCAN's harmonic modes. HSE06's were 8% too low (0.39 eV for each N; a root mean square), which misses our bar of 0.2 eV, DD-PBE0's 8%, r²SCAN's 6% and HISS's 3%. HSE06's changes between metals were off by 22% of the measured changes, within our bar of 50%. In crystalline ZnO, the (0/−1) level's depth under the conduction edge was compared with a measured optical threshold. HSE06's was 45% too shallow (0.95 eV), which misses our bar of 0.3 eV, r²SCAN's 72%, DD-PBE0's 30% and HISS's 27%, though a threshold can overstate a level's depth. There HSE06 puts most of the neutral form's hole on N, as is observed. The level's change between oxides is unchecked. HSE06's gap of amorphous InGaZnO₄ is 21% under measured ones, and DD-PBE0's and HISS's are 8 to 9% over.", "cell": {"atoms": "Ga36 Zn36 O90", "side_Å": 12.69, "film's_density_g/cm³": 5.17}, "site": "cell 7, site 87 (GaZn2), an O that was chosen at random, apart from its cell's others", "that_O_in_the_perfect_film": {"its_metals_(and_how_many_O_each_has)": "Ga at 1.80 Å (4 O), Zn at 1.85 Å (4 O), Zn at 1.96 Å (4 O)", "Bader_charge_e": -1.3, "electron's_potential_energy_over_the_mean_at_O_eV": 0.11, "atoms_within_3.5_Å_of_it_xyz": "O 0.00 0.00 0.00; Ga -0.10 -0.19 -1.78; Zn -1.30 1.17 0.63; Zn 0.47 -1.21 1.47; O 0.28 -2.92 0.41; O 1.53 0.10 -2.57; O -1.44 0.89 -2.48; O 2.41 -1.54 1.06; O -0.07 -1.98 -2.34; O -3.06 0.52 -0.02; O 2.01 0.74 2.46; Ga -0.85 -2.99 -1.03; O -0.76 -1.24 2.95; O -0.90 3.15 0.38; O -1.55 1.64 2.47; Ga 3.17 0.12 1.12"}, "cell's_gap_eV": {"r²SCAN": 1.85, "HSE06": 3.09, "DD-PBE0": 4.35, "HISS": 3.98, "HSE06, relaxed": 3.12}, "calculated_static_permittivity_in_the_correction": 10.8, "charges": [{"charge": "+1", "starting_structures": "33", "it_is": "N bonded to an O", "bonds": ["O–N at 1.530 Å"], "its_anions": [{"atom": "O", "its_metals_(and_how_many_O_each_has)": "Ga at 1.93 Å (4 O), Ga at 1.95 Å (4 O), Zn at 2.49 Å (4 O)", "Bader_charge_e": -0.93}, {"atom": "N", "its_metals_(and_how_many_O_each_has)": "Ga at 1.90 Å (3 O), Zn at 1.97 Å (4 O), Zn at 2.07 Å (4 O)", "Bader_charge_e": -0.9}], "from_the_chosen_site_Å": 1.49, "film's_change": {"furthest_move": "Zn by 1.55 Å", "move_over_0.5_Å": "2 Zn and 1 O", "bonds_broken": "1 Zn–O", "bonds_made": "3 Zn–O"}, "atoms_within_3.5_Å_xyz": "O 0.13 -0.75 -0.01; N -0.13 0.75 0.01; Zn 0.91 0.77 1.80; Ga -0.05 1.27 -1.82; Ga -0.92 -1.51 -1.44; Ga 2.02 -1.20 -0.23; Zn -1.67 1.31 1.10; O -0.05 -0.47 -2.66; O 2.55 0.03 0.96; O -0.70 0.38 2.86; O -2.63 -1.28 -0.93; O 1.60 1.58 -2.58; O 2.74 -1.00 -1.89", "its_own_atoms'_wavenumbers_cm⁻¹": [778, 696, 568, 444, 394, 307], "formation_energy_eV": {"r²SCAN": 5.86, "HSE06": 6.12, "DD-PBE0": 6.72, "HISS": 6.8, "HSE06, relaxed": 6.12}, "of_which_the_images'_correction_in_r²SCAN_eV": 0.14, "to_add_for_a_free_energy_eV": {"against": "1 bar of N₂ and 0.2 bar of O₂", "100 °C": -0.04}}, {"charge": "0", "starting_structures": "8, of which 1 shared their charge with a band, or had no bond to hold it", "its_anions": [{"atom": "N", "its_metals_(and_how_many_O_each_has)": "Ga at 1.86 Å (3 O), Zn at 1.86 Å (3 O), Zn at 1.94 Å (3 O)", "Bader_charge_e": -1.16, "spin": 0.76}], "atoms_with_at_least_0.1_of_the_hole's_spin": [{"atom": "N", "its_metals_(and_how_many_O_each_has)": "Ga at 1.86 Å (3 O), Zn at 1.86 Å (3 O), Zn at 1.94 Å (3 O)", "Bader_charge_e": -1.16, "spin": 0.76, "is_the_defect's_own_atom": true}], "from_the_chosen_site_Å": 0.25, "film's_change": {"furthest_move": "O by 0.20 Å"}, "atoms_within_3.5_Å_xyz": "N 0.00 0.00 0.00; Ga 0.01 -0.07 -1.86; Zn -1.09 1.38 0.61; Zn 0.59 -1.17 1.44; O 0.50 -2.93 0.37; O -2.90 0.74 -0.02; O -1.30 1.03 -2.54; O 0.10 -1.87 -2.42; O 1.67 0.26 -2.56; O 2.54 -1.40 1.06; Ga -0.66 -2.85 -1.07; O -0.60 -1.12 2.95; O -1.39 1.82 2.47; O -2.34 -2.40 -0.56; O 2.19 0.93 2.44; O -0.74 3.35 0.38", "formation_energy_eV": {"r²SCAN": 4.5, "HSE06": 4.63, "DD-PBE0": 4.65, "HISS": 4.72, "HSE06, relaxed": 4.63}}, {"charge": "−1", "starting_structures": "25", "it_is": "a nitride ion", "its_anions": [{"atom": "N", "its_metals_(and_how_many_O_each_has)": "Ga at 1.83 Å (3 O), Zn at 1.88 Å (3 O), Zn at 1.97 Å (4 O), Ga at 1.99 Å (3 O)", "Bader_charge_e": -1.63}], "from_the_chosen_site_Å": 0.6, "film's_change": {"furthest_move": "Ga by 0.74 Å", "move_over_0.5_Å": "1 Ga and 1 Zn", "bonds_broken": "1 Ga–O", "bonds_made": "1 Ga–O and 1 Zn–O"}, "atoms_within_3.5_Å_xyz": "N 0.00 0.00 0.00; Ga 0.23 0.40 -1.77; Zn -0.96 1.45 0.72; Zn 0.93 -0.57 1.64; Ga -0.48 -1.85 -0.57; O 0.26 -1.50 -2.33; O 0.67 -2.70 0.58; O -2.82 1.05 0.05; O -1.15 1.43 -2.45; O -2.26 -2.09 -0.45; O -0.45 -0.74 3.02; O 2.77 -1.08 1.12; O 1.87 0.64 -2.54", "its_own_atoms'_wavenumbers_cm⁻¹": [759, 654, 397], "highest_filled_Kohn–Sham_level,_where_it's_over_the_valence_edge_and_lies_at_the_defect,_from_the_conduction_edge_eV": {"r²SCAN": -1.34, "HSE06": -2.42, "DD-PBE0": -3.65, "HISS": -3.27, "HSE06, relaxed": -2.45}, "formation_energy_eV": {"r²SCAN": 3.85, "HSE06": 3.6, "DD-PBE0": 3.13, "HISS": 3.47, "HSE06, relaxed": 3.58}, "of_which_the_images'_correction_in_r²SCAN_eV": 0.12, "to_add_for_a_free_energy_eV": {"against": "1 bar of N₂ and 0.2 bar of O₂", "100 °C": -0.04}}], "between_the_charges'_forms_in_r²SCAN_Å": {"+1 and 0": 1.3, "+1 and −1": 1.0, "0 and −1": 0.4}, "levels_from_the_conduction_edge_eV": {"(+1/−1)": {"r²SCAN": -1.0, "HSE06": -1.26, "DD-PBE0": -1.79, "HISS": -1.67, "HSE06, relaxed": -1.27}, "(+1/0)": {"r²SCAN": -1.36, "HSE06": -1.49, "DD-PBE0": -2.07, "HISS": -2.08, "HSE06, relaxed": -1.49}, "(0/−1)": {"r²SCAN": -0.65, "HSE06": -1.03, "DD-PBE0": -1.52, "HISS": -1.26, "HSE06, relaxed": -1.05}}, "those_levels_over_the_valence_edge_eV": {"(+1/−1)": {"r²SCAN": 0.84, "HSE06": 1.83, "DD-PBE0": 2.56, "HISS": 2.32, "HSE06, relaxed": 1.85}, "(+1/0)": {"r²SCAN": 0.49, "HSE06": 1.6, "DD-PBE0": 2.28, "HISS": 1.91, "HSE06, relaxed": 1.62}, "(0/−1)": {"r²SCAN": 1.2, "HSE06": 2.06, "DD-PBE0": 2.83, "HISS": 2.73, "HSE06, relaxed": 2.07}}, "correlation_energy_U,_the_second_electron's_level_less_the_first's_eV": {"r²SCAN": 0.7, "HSE06": 0.46, "DD-PBE0": 0.55, "HISS": 0.82, "HSE06, relaxed": 0.45}, "stablest_of_these_charges_at_the_conduction_edge,_before_any_hop": {"r²SCAN": "−1", "HSE06": "−1", "DD-PBE0": "−1", "HISS": "−1", "HSE06, relaxed": "−1"}, "those_methods_agree_on_it": true, "formation_energy_of_this_site's_bare_vacancy,_before_any_settling_elsewhere,_by_charge_eV": {"+2": {"r²SCAN": 4.41, "HSE06": 4.81, "DD-PBE0": 5.93, "HISS": 5.85, "HSE06, relaxed": 4.83}, "0": {"r²SCAN": 3.32, "HSE06": 3.19, "DD-PBE0": 3.3, "HISS": 3.58, "HSE06, relaxed": 3.18}}, "energy_of_filling_it_from_½N₂,_with_electrons_at_the_conduction_edge_eV": {"from charge 0 to −1": {"r²SCAN": 0.53, "HSE06": 0.42, "DD-PBE0": -0.17, "HISS": -0.11, "HSE06, relaxed": 0.4}, "from charge +2 to −1": {"r²SCAN": -0.55, "HSE06": -1.21, "DD-PBE0": -2.79, "HISS": -2.38, "HSE06, relaxed": -1.25}}, "note_on_the_runs": "A run of rough relaxations has up to four, with the time of all and the steps of the longest.", "run_times": ["rough r²SCAN relaxations of a search, in our DFT code, 33 runs (162 atoms): 125 to 1,622 s each on 4 vCPUs (AMD EPYC, Intel Xeon).", "relaxations with a learned potential, and not DFT, 2 runs (162 atoms): 4 s each on one shared H100.", "r²SCAN relaxation and single point, in our DFT code, 3 runs (162 atoms): 180 to 275 s each on 8 vCPUs (AMD EPYC).", "single points in HSE06, DD-PBE0, HISS, with the search for lower states, in our DFT code, 3 runs (162 atoms): 38 to 90 s each on one H100.", "HSE06 relaxation and single point, in our DFT code, 3 runs (162 atoms): 20 to 42 s each on one H100.", "r²SCAN force constants by finite differences, in our DFT code, 3 runs (162 atoms): 201 to 397 s each on 8 vCPUs (AMD EPYC, Intel Xeon).", "the molecule N₂ in each method, with its modes, in our DFT code (2 atoms): 127 s on 8 vCPUs (AMD EPYC).", "the molecule O₂ in each method, in our DFT code (2 atoms): 79 s on one H200.", "rough r²SCAN relaxations of a search, in our DFT code (162 atoms): 8 s on one H200.", "r²SCAN relaxation and single point, in our DFT code (162 atoms): 11 s on one H200.", "single points in HSE06, DD-PBE0, HISS, with the search for lower states, in our DFT code (162 atoms): 34 s on one H200.", "HSE06 relaxation and single point, in our DFT code (162 atoms): 17 s on one H200.", "single points in r²SCAN, HSE06, DD-PBE0, HISS, with the search for lower states, in our DFT code (162 atoms): 113 s on one H200.", "single points in HSE06, with the search for lower states, in our DFT code (162 atoms): 30 s on one H200."]}